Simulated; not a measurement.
{"material": "amorphous SiO₂/largely crystalline HfO₂ with an oxide layer of 75% Ba and 25% Cs", "family": "dipole layers between amorphous silica and largely crystalline hafnia", "design": {"dopant": "Ba", "codopant": "Cs", "share": 25}, "added_cations_1e14_per_cm2": {"Ba": 5.44, "Cs": 1.81}, "method": "Learned potentials made this structure. NEP89 quenched the two films, and PET-MAD relaxed them, and then, with every mass set to 25 u, melted the middle of the stack at 5000 K, held it at 3200 K for 4.5 ps, cooled it to 1400 K in 9 ps and then to 100 K, and relaxed it. r²SCAN at 500 eV (PAW, Γ point, dipole correction) then relaxed it for up to 12 steps, towards 0.12 eV/Å. Atoms tagged 0 stayed where the potentials put them, and those tagged 2 moved as one body. The undoped stacks' and crystalline oxides' values were calculated beforehand in the DFT code, with the same PAW files. A threshold shift is the vacuum step of a blank, which is the same stack with a layer of HfO₂, less this stack's.", "check_against_measurements": "This method missed its check: for six elements, differences between mean shifts were 0.32 V off, where 0.25 was allowed and predicting no change gives 0.44. That supports a large change's direction, and not its size. The other quantities are unchecked. No measured shift was compared for Ba. No measured shift was compared for Cs.", "limits": "There is no silicon channel, gate metal or fixed charge, and the layer was put at the interface by hand. The potentials have no explicit long-range electrostatics. PET-MAD's energies favour large dipoles more than r²SCAN's do, so it probably exaggerates differences between layers. The slab's free faces can set its gap. The melt's height is fixed by an assumed volume for each oxide, which the added thickness mostly repeats.", "note": "This is one small glass. Its step scatters from glass to glass by 0.6 to 1.2 V, depending on the layer, so only the mean of many is a prediction. A state's shares are as the DFT code divides it among the atoms, and another division would give other shares.", "zero_of_the_shifts": "The blank only adds HfO₂ to HfO₂, which should shift nothing, yet its vacuum step lies 0.26 ± 0.05 V from that of the stack with no layer, for an unknown cause. So the zero of these shifts is unsure by about that much, and those from the blank were mostly more negative than the measured ones.", "threshold_shift_of_all_cells_V": {"mean": -1.542, "standard_error": 0.089, "cells": 127, "mean_from_the_stack_with_no_layer": -1.273}, "r2SCAN": {"vacuum_step_hafnia_less_silica_eV": -0.435, "slab_gap_eV": 4.296, "highest_filled_state_shares": {"Si": 0.01, "O": 0.91, "Hf": 0.02, "Ba": 0.06, "Cs": 0.0}, "lowest_empty_state_shares": {"Si": 0.32, "O": 0.63, "Hf": 0.02, "Ba": 0.03, "Cs": 0.01}, "threshold_shift_V": -0.186, "largest_force_left_eV_per_angstrom": 0.12, "dopants": {"Ba": {"effective_coordination_number": 5.8, "oxygen_bond_angstrom": 2.703, "share_of_its_oxygens_on_Si": 0.78, "share_of_its_oxygens_on_Hf": 0.31}, "Cs": {"effective_coordination_number": 5.84, "oxygen_bond_angstrom": 3.001, "share_of_its_oxygens_on_Si": 0.85, "share_of_its_oxygens_on_Hf": 0.31}}, "Si_O_Si_bridges": 40, "oxygens_on_one_Si": 16, "O_O_bonds": 0}, "structure_from_the_learned_potentials": {"cell_angstrom": [10.5, 10.5, 30.0], "elements": "Si O O Si Si O O O O Si O O O Si O Si O Si O O O O Si O Si Si Si Si O O Si O O O Si Si Si Si O O O O Si O O O Si O O O O O O O O Si O O O O O O O O O Si O Si O Si O Si O O O Hf O O Hf O Hf Hf Hf O O Hf Hf O Hf O O O Hf O Hf O O O O O Hf Hf O O Hf O Hf O O O O O O Hf Hf O O Hf O O O O O Hf O Hf O O O Hf O Hf O O O Hf Hf O O Hf O O O O Ba O Cs O Ba Ba O Cs O Ba Ba O O Ba O", "tags": "011110101110101011011100011100110011010010000101001111111101111000100001212211212121211222211211112122212211112111122122121122222212211212112121111111111111111", "positions_angstrom": [[6.169, 8.598, 8.535], [9.176, 3.716, 14.616], [9.766, 3.258, 9.735], [8.489, 0.458, 14.138], [8.033, 6.353, 11.916], [3.147, 6.063, 6.776], [1.632, 7.513, 11.553], [7.966, 6.501, 6.032], [5.515, 8.021, 9.909], [6.159, 9.318, 13.888], [9.601, 7.663, 15.6], [3.481, 0.656, 8.195], [6.404, 6.453, 12.076], [1.668, 5.991, 7.466], [6.008, 9.062, 12.27], [1.436, 3.488, 6.166], [8.618, 0.934, 15.63], [7.939, 4.227, 15.621], [7.749, 8.847, 8.726], [2.698, 6.468, 13.986], [5.023, 1.21, 10.204], [9.101, 1.582, 13.096], [9.06, 3.06, 6.512], [9.16, 4.525, 7.156], [2.323, 1.757, 8.383], [9.9, 4.292, 10.967], [2.653, 7.623, 12.878], [0.941, 7.005, 10.216], [2.502, 4.258, 5.153], [5.231, 5.897, 5.376], [8.897, 7.93, 9.382], [8.392, 4.813, 11.463], [0.892, 1.212, 8.904], [1.892, 6.64, 8.945], [5.498, 7.743, 11.501], [8.905, 8.064, 14.268], [6.396, 6.218, 6.519], [10.113, 2.803, 13.662], [6.425, 4.864, 7.457], [9.197, 1.808, 7.546], [9.004, 6.936, 13.064], [5.918, 7.503, 7.375], [6.14, 3.351, 6.88], [2.119, 2.193, 6.83], [5.834, 2.175, 7.949], [2.988, 2.771, 9.502], [3.899, 4.96, 5.803], [0.859, 2.195, 14.396], [10.445, 3.09, 5.572], [4.702, 3.563, 6.13], [2.677, 5.832, 17.939], [2.745, 1.265, 11.664], [0.166, 5.632, 10.562], [9.313, 9.593, 13.7], [2.298, 9.043, 13.5], [3.76, 2.205, 10.906], [4.638, 3.205, 11.81], [9.073, 0.802, 10.053], [7.493, 2.953, 5.997], [4.057, 7.351, 12.033], [8.205, 7.373, 10.697], [10.436, 8.295, 9.845], [6.902, 2.988, 15.847], [9.209, 6.753, 8.363], [0.376, 6.528, 6.545], [5.028, 0.92, 8.614], [6.895, 0.314, 13.766], [9.854, 1.72, 9.028], [5.696, 10.062, 8.114], [9.309, 6.097, 6.915], [1.32, 4.409, 7.526], [4.195, 5.252, 18.304], [7.311, 10.137, 23.029], [5.566, 3.214, 21.169], [2.057, 2.401, 24.794], [5.561, 3.772, 23.319], [7.302, 5.927, 19.277], [0.288, 8.771, 19.278], [3.813, 6.356, 24.422], [5.553, 8.469, 21.1], [2.061, 3.771, 23.322], [5.546, 9.879, 19.226], [9.06, 9.023, 23.322], [4.09, 0.769, 19.617], [5.564, 5.211, 24.845], [7.381, 2.273, 20.742], [0.236, 7.359, 20.682], [7.309, 7.611, 22.838], [0.313, 6.358, 24.422], [0.308, 7.61, 22.837], [9.061, 7.652, 24.795], [2.198, 10.406, 17.488], [2.151, 10.167, 19.449], [5.563, 10.461, 24.845], [1.701, 4.837, 19.412], [5.882, 0.219, 17.452], [9.036, 3.594, 21.068], [0.058, 5.958, 19.01], [2.058, 7.651, 24.797], [7.618, 2.899, 18.824], [2.06, 9.022, 23.323], [7.313, 6.357, 24.421], [3.806, 7.61, 22.838], [5.097, 5.378, 17.021], [0.311, 1.108, 24.42], [0.311, 10.135, 23.031], [0.308, 2.159, 20.718], [3.606, 3.77, 18.976], [2.099, 1.173, 20.941], [4.618, 6.051, 19.682], [0.307, 2.359, 22.835], [9.089, 6.209, 20.962], [0.38, 0.725, 19.303], [8.88, 4.74, 19.219], [7.433, 7.37, 20.677], [9.061, 10.461, 24.845], [3.804, 2.359, 22.836], [7.292, 1.552, 17.22], [0.313, 4.887, 23.032], [2.062, 10.46, 24.846], [2.011, 3.643, 21.14], [5.558, 2.402, 24.791], [1.995, 6.289, 20.779], [3.714, 7.499, 20.706], [2.064, 5.209, 24.847], [3.811, 1.108, 24.42], [9.058, 2.402, 24.791], [3.811, 4.886, 23.032], [5.559, 7.652, 24.793], [9.061, 3.773, 23.319], [9.104, 1.04, 21.007], [7.312, 1.109, 24.418], [3.81, 10.135, 23.032], [6.7, 0.519, 20.295], [0.298, 3.391, 19.036], [5.56, 9.023, 23.321], [3.73, 2.454, 20.642], [7.306, 2.362, 22.835], [7.412, 8.701, 19.139], [9.181, 10.044, 19.624], [9.062, 5.211, 24.845], [9.014, 8.706, 21.23], [7.312, 4.888, 23.029], [2.107, 8.812, 21.173], [4.883, 5.021, 13.931], [7.196, 5.418, 14.865], [0.751, 5.408, 15.747], [3.778, 8.705, 19.068], [7.177, 7.087, 16.914], [7.168, 2.094, 11.3], [7.288, 8.299, 14.479], [3.651, 1.272, 14.424], [4.908, 9.169, 14.812], [0.757, 10.356, 11.764], [2.884, 8.376, 16.167], [8.649, 4.68, 17.046], [0.019, 3.58, 12.274], [0.392, 1.54, 16.891], [8.694, 0.445, 17.985]]}, "structure_after_r2SCAN": {"cell_angstrom": [10.5, 10.5, 30.0], "elements": "Si O O Si Si O O O O Si O O O Si O Si O Si O O O O Si O Si Si Si Si O O Si O O O Si Si Si Si O O O O Si O O O Si O O O O O O O O Si O O O O O O O O O Si O Si O Si O Si O O O Hf O O Hf O Hf Hf Hf O O Hf Hf O Hf O O O Hf O Hf O O O O O Hf Hf O O Hf O Hf O O O O O O Hf Hf O O Hf O O O O O Hf O Hf O O O Hf O Hf O O O Hf Hf O O Hf O O O O Ba O Cs O Ba Ba O Cs O Ba Ba O O Ba O", "tags": "011110101110101011011100011100110011010010000101001111111101111000100001212211212121211222211211112122212211112111122122121122222212211212112121111111111111111", "positions_angstrom": [[6.169, 8.598, 8.535], [9.122, 3.594, 14.509], [9.77, 3.26, 9.692], [8.483, 0.375, 14.019], [7.983, 6.289, 11.888], [3.147, 6.063, 6.776], [1.595, 7.504, 11.542], [7.966, 6.501, 6.032], [5.486, 7.971, 9.863], [6.142, 9.272, 13.794], [9.541, 7.615, 15.557], [3.481, 0.656, 8.195], [6.353, 6.374, 12.009], [1.668, 5.991, 7.466], [6.026, 8.99, 12.186], [1.436, 3.488, 6.166], [8.604, 0.838, 15.511], [7.872, 4.07, 15.506], [7.749, 8.847, 8.726], [2.667, 6.435, 13.939], [5.024, 1.2, 10.2], [9.141, 1.482, 12.989], [9.06, 3.06, 6.512], [9.16, 4.525, 7.156], [2.323, 1.757, 8.383], [9.897, 4.274, 10.939], [2.63, 7.607, 12.85], [0.919, 6.994, 10.206], [2.502, 4.258, 5.153], [5.231, 5.897, 5.376], [8.882, 7.922, 9.389], [8.376, 4.763, 11.414], [0.892, 1.212, 8.904], [1.892, 6.64, 8.945], [5.466, 7.678, 11.451], [8.864, 8.005, 14.213], [6.396, 6.218, 6.519], [10.112, 2.72, 13.586], [6.425, 4.864, 7.457], [9.197, 1.808, 7.546], [8.961, 6.855, 13.036], [5.918, 7.503, 7.375], [6.14, 3.351, 6.88], [2.119, 2.193, 6.83], [5.834, 2.175, 7.949], [3.0, 2.77, 9.494], [3.899, 4.96, 5.803], [0.868, 2.142, 14.326], [10.445, 3.09, 5.572], [4.702, 3.563, 6.13], [2.626, 5.551, 17.759], [2.775, 1.248, 11.663], [0.155, 5.616, 10.537], [9.291, 9.502, 13.596], [2.264, 9.021, 13.48], [3.77, 2.193, 10.897], [4.655, 3.21, 11.766], [9.062, 0.797, 10.035], [7.493, 2.953, 5.997], [4.014, 7.34, 11.978], [8.181, 7.319, 10.677], [10.419, 8.29, 9.84], [6.848, 2.825, 15.742], [9.209, 6.753, 8.363], [0.376, 6.528, 6.545], [5.028, 0.92, 8.614], [6.892, 0.263, 13.639], [9.854, 1.72, 9.028], [5.696, 10.062, 8.114], [9.309, 6.097, 6.915], [1.32, 4.409, 7.526], [4.15, 5.008, 18.148], [7.268, 9.887, 22.889], [5.532, 2.983, 21.034], [2.014, 2.152, 24.655], [5.518, 3.523, 23.18], [7.237, 5.71, 19.154], [0.232, 8.55, 19.128], [3.77, 6.107, 24.282], [5.509, 8.253, 20.958], [2.018, 3.522, 23.182], [5.52, 9.667, 19.086], [9.017, 8.774, 23.182], [4.086, 0.537, 19.553], [5.521, 4.962, 24.706], [7.347, 2.048, 20.611], [0.189, 7.141, 20.53], [7.266, 7.362, 22.698], [0.27, 6.108, 24.282], [0.265, 7.36, 22.698], [9.018, 7.403, 24.655], [2.208, 10.263, 17.391], [2.122, 9.971, 19.341], [5.52, 10.212, 24.705], [1.661, 4.618, 19.267], [5.844, 0.034, 17.324], [8.99, 3.373, 20.931], [0.025, 5.743, 18.874], [2.015, 7.402, 24.657], [7.6, 2.701, 18.697], [2.017, 8.772, 23.184], [7.27, 6.108, 24.282], [3.763, 7.36, 22.699], [5.048, 5.166, 16.859], [0.268, 0.859, 24.28], [0.268, 9.886, 22.892], [0.26, 1.945, 20.575], [3.6, 3.529, 18.829], [2.057, 0.968, 20.801], [4.546, 5.841, 19.512], [0.264, 2.11, 22.696], [9.041, 5.986, 20.811], [0.331, 0.496, 19.189], [8.831, 4.543, 19.099], [7.38, 7.155, 20.54], [9.018, 10.212, 24.706], [3.761, 2.11, 22.696], [7.256, 1.371, 17.107], [0.27, 4.638, 22.893], [2.019, 10.211, 24.706], [1.975, 3.426, 20.99], [5.515, 2.153, 24.651], [1.957, 6.08, 20.618], [3.666, 7.283, 20.562], [2.021, 4.96, 24.707], [3.768, 0.859, 24.28], [9.015, 2.153, 24.651], [3.768, 4.637, 22.892], [5.516, 7.403, 24.654], [9.018, 3.524, 23.18], [9.068, 0.828, 20.878], [7.269, 0.86, 24.278], [3.767, 9.886, 22.892], [6.729, 0.283, 20.117], [0.26, 3.174, 18.888], [5.517, 8.774, 23.181], [3.694, 2.24, 20.519], [7.264, 2.112, 22.695], [7.362, 8.467, 18.988], [9.119, 9.834, 19.487], [9.019, 4.962, 24.706], [8.966, 8.478, 21.081], [7.269, 4.639, 22.89], [2.069, 8.592, 21.026], [4.783, 4.912, 13.884], [7.144, 5.259, 14.725], [0.646, 5.347, 15.636], [3.744, 8.486, 18.917], [7.132, 6.904, 16.805], [7.163, 2.151, 11.269], [7.251, 8.25, 14.415], [3.654, 1.231, 14.492], [4.868, 9.14, 14.684], [0.774, 10.332, 11.738], [2.904, 8.231, 16.108], [8.581, 4.54, 16.922], [0.026, 3.542, 12.226], [0.363, 1.32, 16.78], [8.654, 0.24, 17.84]]}, "run_times": ["melt and quench of 2 cells with the learned potential PET-MAD, 64 runs (159 atoms): 1,975 to 6,452 s each on 4 vCPUs (AMD EPYC, Intel Xeon).", "r²SCAN relaxation, 127 runs (159 atoms): 155 to 1,009 s each on 16 vCPUs (AMD EPYC, Intel Xeon).", "HSE06 single point, 4 runs (159 atoms): 439 to 896 s each on 16 vCPUs (AMD EPYC, Intel Xeon).", "r²SCAN relaxation (159 atoms): 468 s on 16 vCPUs (AMD EPYC)."]}